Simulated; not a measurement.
{"formula": "Ba2Sr3As4", "space_group": "P2_1/c", "property": "point defect", "of": {"defect": "Sr vacancy", "site": ["Sr", "2a", 0, 0, 0]}, "method": {"name": "r²SCAN+rVV10 supercell at one k-point, searched from several starting structures in PBEsol, corrected for its size, and set against HSE06's band edges", "program": "VASP 6.6.1, with our DFT code for the band edges and the permittivity, and pydefect 0.10.1 for the correction", "known_error": "This sort of defect wasn't checked systematically, but donors' levels deeper than 0.1 eV were 0.4 eV from measured ones on average, and anion vacancies' 0.6 eV; formation energies were 0.5 eV off for Schottky and Frenkel pairs, nearly all in halides, and a like calculation of neutral oxygen vacancies was 0.8 eV off."}, "notes": ["Two or more of the vacancy's holes can bond the anions around it in many ways, and the search began from few of those. In our tests on cations' vacancies a wider one lowered some states by over 1 eV, and changed the stable charges of 25 of 38, mostly by adding a positive one low in the gap. So at the charges that hold that many holes the energy may be too high, and a stable charge or a level may be missing or wrong. Whether a charge more positive than −1 is stable isn't known, since that turns on an energy that this method can't give."], "caution": "Some of these results are doubtful; see the notes after them.", "structure": {"cell": {"a": 8.911, "b": 8.352, "c": 8.284, "beta": 114.13}, "sites": [["Ba", "4e", 0.3058, 0.1785, 0.4529], ["Sr", "2a", 0, 0, 0], ["Sr", "4e", 0.2854, 0.6516, 0.288], ["As", "4e", 0.003, 0.1085, 0.6097], ["As", "4e", 0.3954, 0.5349, 0.6785]], "relaxed_in": "r²SCAN+rVV10", "starting_structure": "a guess, made by putting other elements into another crystal's structure, and relaxing or resizing it with learned potentials"}, "values": {"host_band_gap_eV": 1.29, "stable_charges": [-1, -2], "further_charges_may_be_stable": true, "transition_levels": [{"charges": "-1/-2", "above_valence_band_eV": null, "below_conduction_band_eV": null}], "formation_energy_with_fermi_level_at_valence_band_top_eV": {"-1": null, "-2": 2.1}, "formation_energy_with_fermi_level_in_mid_gap_eV": 0.81, "growth_for_these_energies": {"favours_the_defect": "most", "chemical_potentials_from_elements_at_0_K_eV": {"Sr": -1.96}, "in_equilibrium_with": ["solid Ba₃As₄ (structure by analogy)", "solid SrAs from the Materials Project"]}, "opposite_growth": {"chemical_potentials_from_elements_at_0_K_eV": {"Sr": -1.18}, "in_equilibrium_with": ["solid Ba₅As₄ (structure by analogy)", "solid Sr₃As₂ (structure by analogy)"], "adds_to_formation_energy_eV": 0.78}}, "ground_state": {"method": "r²SCAN+rVV10", "program": "our DFT code", "energy_above_hull_meV_per_atom": 0, "magnetic_order": "none"}, "notes_on_the_results": {"notes": ["Charges from +2 to −2 were calculated, in a supercell of 54 atoms whose images lie 11.8 Å apart. There, at one k-point, VASP relaxed nine defect structures with PBEsol, and then, with r²SCAN+rVV10, the best at each charge that the defect held. A relaxation stops, often at its first step in the second functional, once it is predicted to gain under 4 meV more in the first or 8 meV in the second, and that gain is counted. One that runs out of steps may have up to 50 meV left. The size correction (after Kumagai and Oba) uses a static permittivity of 18 to 21 by axis. Of two sites it is on the one that is lowest at a charge of 0, by 0.67 eV in PBEsol. Its other charges were started only there, and on another site its levels may differ.", "Aligned by the mean electrostatic potential, HSE06's valence-band top lies 0.22 eV below r²SCAN+rVV10's, and its conduction-band bottom 0.16 eV above r²SCAN+rVV10's, whose gap is 0.91 eV with the supercell's settings. Unless it is said below, a deep level stays put while those edges move, so its depth changes by that edge's shift.", "The level (−1/−2) isn't settled: at a charge of −1, its hole might trap itself in so polar a crystal, and no distortion that would trap it was calculated. It isn't known whether the defect can turn positive.", "At a charge of −2, its 6 nearest As (at first 3.23 to 3.39 Å away) move about 0.2 Å outwards, its 2 nearest Sr (at first 3.85 Å away) move about 0.2 Å inwards, and its 2 nearest Ba (at first 3.92 Å away) move about 0.25 Å inwards.", "These further numbers aren't settled. With a calculated band mass of 1 free-electron masses, a hydrogen-like model would bind the hole at a charge of −1 by roughly 0.16 eV.", "These numbers aren't settled, and are only for information. With the Fermi level at the valence-band top, the formation energy came out at 1.90 eV or less at a charge of 0 and 1.94 eV or less at −1. A bound isn't a run's energy, but that of the next charge with a weakly bound carrier added.", "With the Fermi level less than 0.24 eV below the conduction-band bottom its energy is below zero, so it would form until it had pushed the Fermi level back.", "The remaining notes are on the crystal's structure and ground state.", "At its size, the gap in r²SCAN+rVV10 is typically 20 to 40% too narrow, by our tests, and can be under half the real one."]}, "run_times": {"this_property": ["Our DFT code, r²SCAN single point (18 atoms, 16 k-points): 13 s on 4 vCPUs (Intel Xeon).", "Our DFT code, r²SCAN single point (18 atoms, 72 k-points): 20 s on 16 vCPUs (Intel Xeon).", "Our DFT code, r²SCAN single point with band energies, 4 runs (18 atoms, 16 k-points): from 10 s (bands at 20 k-points) to 20 s (bands at 55 k-points) on 16 vCPUs (Intel Xeon), summing to 61 s.", "Our DFT code, r²SCAN single point with band energies, 3 runs (18 atoms): from 24 s (16 k-points, bands at 5 k-points) to 43 s (36 k-points, bands at 4 k-points) on 4 vCPUs (Intel Xeon), summing to 92 s.", "Our DFT code, HSE06 single point with band energies (18 atoms, 36 k-points, bands at 7 k-points): 10 min on 32 vCPUs (Intel Xeon).", "Our DFT code, r²SCAN DFPT Γ-point phonons, permittivity and Born charges with their ground state (18 atoms, 40 k-points, 192-point k-mesh for the field's response in a reduced basis): 27 min on 16 vCPUs (Intel Xeon).", "pydefect, finite-size charge corrections, 7 runs: 2 s each on 4 vCPUs (AMD EPYC), summing to 14 s.", "Its runs, timed or not, include those on the perfect crystal, and any on an element, but not those behind its hull of competing phases."]}}